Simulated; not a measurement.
{"formula": "HfFe2", "space_group": "P6_3/mmc", "property": "surface energy and work function", "of": {"face": "(1 0 -1 1)", "terminations": ["half a plane of Hf, with 2 Fe at 0.55 Å beneath it as cut", "half a plane of Hf, with HfFe at 0.67 Å beneath it as cut"]}, "method": {"name": "r²SCAN on a slab", "program": "dft", "known_error": "In our r²SCAN tests on four faces of Fe and Ni, work functions were 0.25 to 1.0 eV too low, and Fe's mean surface energy matched measurement; other magnets' are untested."}, "notes": ["The slab was started in the crystal's magnetic order, and no other was tried at the face.", "The surface stress is rough: in our test on one face of a metal, it went from 0.8 to 1.9 N/m with the mesh and the thickness.", "The moments are sizes, for each element's outermost atoms, however deep those lie. Each is within a sphere whose radius is about 0.4 of its atom's shortest bond, so a change in that bond at the face changes the value by that alone.", "The cut leaves half of one plane on each side, and a face that ends in a whole plane can have very different values.", "The slab's two sides differ, so its energy and stress are their means, and any pair of numbers is in the order of the terminations.", "The slab is bare and stoichiometric. A learned potential (PET-OMat) chose its cut and starting positions, from which r²SCAN relaxed it, with its middle held. A reconstruction may have been missed, and no other thickness was tried.", "The values leave out spin–orbit coupling.", "The remaining notes are on the crystal's structure and ground state.", "r²SCAN puts the magnetic metals Cr, Fe and Co too low in energy beside many of their compounds, so one that has been made can seem unstable, most of all where that element is among its competing phases.", "r²SCAN can give a metal moments that are too large, or that the real one lacks, and can choose the wrong order."], "structure": {"cell": {"a": 4.983, "c": 8.105}, "sites": [["Hf", "4f", "1/3", "2/3", 0.0614], ["Fe", "2a", 0, 0, 0], ["Fe", "6h", 0.8323, 0.6646, 0.25]], "relaxed_in": "r²SCAN", "starting_structure": "a calculated one from the Materials Project", "slab": {"atoms": 72, "thickness_A": 11.4, "surface_cell": {"a": 9.51, "b": 9.97, "gamma": 105.2}}}, "values": {"mean_surface_energy_J_per_m2": 2.68, "work_function_eV": [4.0, 3.76], "mean_tensile_surface_stress_averaged_over_directions_N_per_m": 1.5, "outer_atoms_move_out_from_slab_middle_A": [{"Hf": -0.21}, {"Hf": -0.18}], "moment_within_spheres_of_topmost_atoms_μB": [{"Hf": 0.58, "Fe": 2.77}, {"Hf": 0.51, "Fe": 2.8}], "their_moment_within_spheres_in_the_crystal_μB": [{"Hf": 0.59, "Fe": 2.47}, {"Hf": 0.59, "Fe": 2.47}]}, "ground_state": {"method": "r²SCAN", "program": "dft", "energy_above_hull_meV_per_atom": 12, "magnetic_order": "ferrimagnetic"}, "notes_on_the_results": {"notes": ["The cut breaks 41.5 Hf–Fe (2.90 to 2.92 Å), 15.3 Fe–Fe (2.48 to 2.51 Å) and 6.6 Hf–Hf (3.04 to 3.06 Å) bonds per nm², for the two new faces together.", "Another cut of this face gives 2.68 J/m², as the mean of its two sides.", "Another cut of this face gives 2.66 J/m².", "The remaining notes are on the crystal's structure and ground state.", "The crystal lies 12 meV per atom above another structure of this formula, one from the Materials Project in space group Fd-3m."]}, "run_times": {"this_property": ["The learned potential PET-OMat, first guess at the structure, which DFT may not use (12 atoms): 10 s on 4 vCPUs (Intel Xeon).", "The learned potential PET-OMat, screening and relaxations of candidate slabs, 3 runs (at most 96 atoms): from 59 s (1 face) to 2.5 min (12 faces) on 16 vCPUs (AMD EPYC), summing to 4.8 min.", "r²SCAN relaxation in a fixed cell, 6 runs (spin-polarised, cell with vacuum): from 1.9 min (24 atoms, 64 k-points, 5 steps) to 21 min (72 atoms, 16 k-points, 5 steps) on 16 vCPUs, summing to 56 min.", "r²SCAN single point, 12 runs (spin-polarised): from 35 s (12 atoms, 968 k-points) to 22 min (72 atoms, 36 k-points, cell with vacuum) on 16 vCPUs, summing to 70 min.", "Together these used 35 vCPU-hours.", "These runs were for 6 cuts of its faces together."]}}